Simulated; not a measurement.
{"formula": "Sr2EuCu2GaO7", "space_group": "Ima2", "property": "electric field gradients and quadrupole couplings", "method": {"name": "r²SCAN+U (U = 3 eV on Cu)", "program": "dft", "known_error": "In our tests on 74 crystals, none a known magnet or with a U, 83 quadrupole couplings lay typically 10% from the measured ones, but small ones can be far off, and in four salts with nearly degenerate d orbitals Fe's Mössbauer splittings were mostly 1.6 to 3 times too large."}, "notes": ["The gradients are for atoms at rest. Vzz is the tensor's principal value of largest size. A coupling is the size of eQVzz/h, for the isotope's tabulated quadrupole moment Q (Stone, IAEA, INDC(NDS)-0833, 2021). A site's number counts its element's sites in the structure's order.", "Spin–orbit coupling is left out, which can move the gradients at and beside Eu. In our tests it moved some heavy elements' by next to nothing, and Bi's in Bi₂Se₃ by over half.", "The remaining notes are on the crystal's structure and ground state.", "r²SCAN puts Eu's filled 4f levels too high, which narrows the gap of a compound of divalent Eu or closes it, and its volume can be 5% too small. It also binds trivalent Eu too weakly, by about 0.6 eV for each Eu atom beyond its usual error, in our test against measurement.", "Beside the open 4f shell of trivalent Ce, Eu or Yb, the gap in r²SCAN+U usually opens at the 4f levels, and was 4 to 8 times too narrow in our tests on five oxides.", "r²SCAN+U can choose the wrong magnetic order, or give one to a crystal that really has none."], "caution": "Some of these results are doubtful; see the notes after them.", "structure": {"cell": {"a": 22.903, "b": 5.513, "c": 5.41}, "sites": [["Sr", "8c", 0.1514, 0.0163, 0], ["Eu", "4a", 0, 0, 0.0032], ["Cu", "8c", 0.0746, 0.5009, 0.0035], ["Ga", "4b", 0.25, 0.5702, 0.9628], ["O", "4b", 0.25, 0.6216, 0.6159], ["O", "8c", 0.064, 0.2483, 0.2522], ["O", "8c", 0.0668, 0.7504, 0.7541], ["O", "8c", 0.1767, 0.0453, 0.5272]], "relaxed_in": "r²SCAN+U (U = 3 eV on Cu)", "starting_structure": "a calculated one from the Materials Project"}, "values": {"sites": {"Sr": {"Vzz_1e21_V_per_m2": -3.24, "asymmetry": 0.71, "isotope": "87Sr", "quadrupole_coupling_size_MHz": 23.9, "highest_NQR_line_MHz": 3.82}, "Eu": {"Vzz_1e21_V_per_m2": null}, "Cu": {"Vzz_1e21_V_per_m2": -10.7, "asymmetry": 0.04, "Vzz_axis": "along a", "isotope": "63Cu", "quadrupole_coupling_size_MHz": 56.7, "highest_NQR_line_MHz": 28.4}, "Ga": {"Vzz_1e21_V_per_m2": -9.25, "asymmetry": 0.16, "isotope": "69Ga", "quadrupole_coupling_size_MHz": 38.3, "highest_NQR_line_MHz": 19.2}, "O1": {"Vzz_1e21_V_per_m2": 6.93, "asymmetry": 0.81, "isotope": "17O", "quadrupole_coupling_size_MHz": 4.29, "highest_NQR_line_MHz": 1.17}, "O2": {"Vzz_1e21_V_per_m2": 9.14, "asymmetry": 0.26, "isotope": "17O", "quadrupole_coupling_size_MHz": 5.66, "highest_NQR_line_MHz": 1.67}, "O3": {"Vzz_1e21_V_per_m2": 9.36, "asymmetry": 0.31, "isotope": "17O", "quadrupole_coupling_size_MHz": 5.79, "highest_NQR_line_MHz": 1.71}, "O4": {"Vzz_1e21_V_per_m2": 7.21, "asymmetry": 0.18, "isotope": "17O", "quadrupole_coupling_size_MHz": 4.46, "highest_NQR_line_MHz": 1.33}}}, "ground_state": {"method": "r²SCAN+U", "program": "dft", "energy_above_hull_meV_per_atom": 0, "magnetic_order": "ferrimagnetic", "kind_of_order_is_decided_in_this_method": false}, "notes_on_the_results": {"notes": ["In 10²¹ V/m², Vzz comes out as −7.32 (asymmetry 0.28) at Eu. That isn't given as a value, since the f shell isn't half full, and this calculation can't be relied on for which of its orbitals are filled.", "Among the atoms of Cu, Vzz lies along 4 different directions.", "By Löwdin's projections, Cu's d orbitals hold 9.31 electrons, and dxy + dx²−y² − (dxz + dyz)/2 − dz² is −0.56, with z along the axis of Vzz. These counts move charge from anions to cations, so they compare only between sites with like neighbours, and to about 0.03 electron. A positive imbalance makes Vzz more positive, but uneven p orbitals, which aren't counted, often outweigh it.", "The gradients are those of the magnetic state, whose order, uneven filling of the orbitals or slight distortion can give a site a gradient or an asymmetry that the structure's symmetry forbids. Where it makes a site's atoms differ, the largest is given. Vzz runs from −10.7 to −10.3 at Cu. An NQR line leaves out the hyperfine field of that order, which would split it.", "Where the asymmetry is near 1, Vzz's sign and axis say little.", "The remaining notes are on the crystal's structure and ground state.", "Its Eu has a moment of about 6 μB, which marks it as trivalent, or nearly so. The real trivalent ion has no moment in its ground state, since its orbital moment, which is left out here, cancels its spin. r²SCAN+U also puts its one empty majority-spin 4f level at or just above the Fermi level, which closes any real gap or makes it far too narrow.", "The magnetic order is undecided, since the lowest states are too close to rank with confidence.", "The electrons with a U may settle in several states, and this is the lowest that a search found in this cell."]}, "run_times": {"this_property": ["r²SCAN+U single point with electric field gradients (26 atoms, 120 k-points, spin-polarised): 3.7 min on 16 vCPUs (AMD EPYC).", "r²SCAN+U single point (26 atoms, 120 k-points, spin-polarised): 3.9 min on 16 vCPUs (AMD EPYC).", "Together these used 2.0 vCPU-hours."]}}